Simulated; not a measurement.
{"material": "amorphous Si₂₈Ge₈Te₆₄", "family": "selector and phase-change alloys", "design": {"base": "Te", "second": "Si", "second_percent": 28, "third": "Ge", "third_percent": 8, "fourth": null, "fourth_percent": 0}, "nominal_atomic_percent": {"Ge": 8.0, "Si": 28.0, "Te": 64.0}, "method": "A learned potential (a NEP) cooled 6 melts of about 100 atoms (starting temperature 1200 K) at 0.7 K/ps, under 0.3 GPa, and another, PET-MAD, annealed them. r²SCAN+rVV10 then relaxed each glass's atoms and volume at 0 K. The melts were cooled under a load, which was chosen to bring six trial glasses near their measured densities. So fast a quench leaves more disorder than a real glass has, and the composition may really crystallise or unmix. The cells were relaxed in r²SCAN+rVV10 at one k-point, without spin, first by VASP and then more tightly by our DFT code, which moved a cell's atoms by up to 0.69 Å. The density, the neighbours, the spectrum and HSE06's levels are our DFT code's, of the cells as it left them. The moduli, the formation energy and any dielectric constant are VASP's, of the cells as VASP had left them. A cell counts as relaxed if no force is over 0.15 eV/Å. A learned potential proposes how the ions follow a strain or a field, and directions in which it slides are pinned. That can leave one cell's modulus a fifth too high. The moduli are Voigt's averages, an upper bound. Neighbours are counted within 0.4 Å of the sum of their covalent radii but not across four-membered rings, and their means are over the atoms. The mean bond length averages each kind of bond's median. The formation energy is from the elements' crystals and molecules, whose runs had their own cutoff and k-meshes, with no correction. The electrons' responses are plain r²SCAN's. The spectrum is our DFT code's, of independent electrons on a 2×2×2 mesh, with the empty bands raised by HSE06's shift. Tauc's line is fitted where α is 100,000 to 400,000 per cm. The index is at 1550 nm, from that spectrum alone. The index leaves out the defects' absorption, below the Tauc gap or under 0.25 eV in r²SCAN. From that cut up to the foot of the range of Tauc's fit, or to 0.2 eV above the cut if that is higher, ε₂ is capped by a curve of Tauc's form, (1 − cut/E)², which is scaled to meet the spectrum there, so that ε₂ falls to zero with no step. That shape is a choice. The index's standard error holds the cut and the cap still. A nearly gapless cell's index can be a fifth from the others'. The gap between a cell's HSE06 levels is left out where its gap at Γ in r²SCAN+rVV10 is under 0.25 eV, as such a cell may have a lower state with spin. In plain r²SCAN the mean gap of the cells whose HSE06 gaps are given is 0.62 eV at Γ, but 0.53 eV on the spectrum's mesh, so a gap at Γ can overstate a cell's band gap.", "check_against_measurements": {"summary": "Against measurements on chalcogenide films and glasses, this method's mean error, and its root-mean-square error in a change, were: density 3% low and 4% (32 cases, and 1 with no value); Young's modulus 14% low and 20% (32 cases); index 7% high and 11% (18 cases); dielectric constant κ 4% high and 24% (8 cases, and 2 with no value); Tauc gap 22% low and 29% (27 cases). Over amorphous materials of all sorts, they were 1% high and 2% for 50 bond lengths, and 1% high and 13% for 53 coordination numbers. Between like materials the Tauc gap did no better than predicting no change. There were too few cases to judge dielectric constant κ. No formation energy or thermal conductivity was compared. The check didn't have the cap on the spectrum, or our DFT code's relaxation, spectra and levels, so the errors with those are untested.", "properties": {"density": {"bar": "met", "least_change_taken_as_resolved": "10%"}, "Young's modulus": {"bar": "missed, with an error in a change of 20%, against a bar of 13% and 44% for predicting no change", "least_change_taken_as_resolved": "22%"}, "refractive index": {"bar": "missed, with an error in a change of 11%, against a bar of 3.5% and 22% for predicting no change", "least_change_taken_as_resolved": "13%"}, "mean bond length": {"bar": "missed, with an error in a change of 2.7% among films, against a bar of 2% and 22% for predicting no change", "least_change_taken_as_resolved": "4%"}, "mean coordination number": {"bar": "missed, with an error in a change of 13% (15% among films), against a bar of 10% and 69% for predicting no change", "least_change_taken_as_resolved": "17%"}}, "failed": {"Tauc gap, between like materials": "an error in a change of 29%, against a bar of 9% and 24% for predicting no change"}}, "density_g_per_cm3": {"mean": 4.502, "standard_error": 0.038, "cells": 6}, "youngs_modulus_gpa": null, "refractive_index": {"mean": 3.079, "standard_error": 0.049, "cells": 6}, "tauc_gap_ev": {"mean": 1.025, "standard_error": 0.059, "cells": 6}, "mean_coordination": {"mean": 2.73, "standard_error": 0.009, "cells": 6}, "mean_bond_length_angstrom": {"mean": 2.555, "standard_error": 0.006, "cells": 6}, "formation_energy_ev_per_atom": {"mean": 0.031, "standard_error": 0.003, "cells": 6}, "reuss_lower_bound_on_youngs_modulus_gpa": null, "neighbours": {"Ge": {"Ge": {"number": 0.167, "median_distance_angstrom": 2.495}, "Si": {"number": 0.396, "median_distance_angstrom": 2.425}, "Te": {"number": 2.979, "median_distance_angstrom": 2.649}}, "Si": {"Ge": {"number": 0.113, "median_distance_angstrom": 2.425}, "Si": {"number": 0.69, "median_distance_angstrom": 2.355}, "Te": {"number": 3.196, "median_distance_angstrom": 2.529}}, "Te": {"Ge": {"number": 0.372, "median_distance_angstrom": 2.649}, "Si": {"number": 1.398, "median_distance_angstrom": 2.529}, "Te": {"number": 0.302, "median_distance_angstrom": 2.814}}}, "spectrum": {"note": "Near and below the gap it includes the defect states that so fast a quench leaves. There one cell's transition can dominate, and so coarse a mesh can exaggerate it. Points that those lowest transitions dominate are left out.", "photon_energy_ev": [1.0, 1.5, 2.0, 2.5, 3.0, 3.5, 4.0], "epsilon_2": [0.852, 2.832, 4.863, 7.009, 8.376, 8.882, 9.44]}, "each_cells_hse06_gap_between_levels_at_gamma_ev": [1.037, 0.881, null, 0.748, 1.01, 0.907], "hse06_shift_of_the_spectrum_ev": 0.367, "each_cells_refractive_index": [3.133, 2.989, 3.267, 3.115, 3.019, 2.937], "notes_on_the_results": {"why_null": "Values of youngs_modulus_gpa and reuss_lower_bound_on_youngs_modulus_gpa that aren't known to be sound are left out.", "remarks": ["Cell 1 gave no response to a field. As VASP had left it, its ε∞ was very uneven or far too large, as a level in the gap can make it, and is left out.", "Cell 3 gave no response to a field. As VASP had left it, its gap in r²SCAN is under 0.25 eV, which is too narrow for a finite field.", "Cell 4 gave no response to a field. As VASP had left it, its ε∞ was very uneven or far too large, as a level in the gap can make it, and is left out.", "HSE06's highest filled and lowest empty levels at Γ may be a defect's.", "HSE06's shift is how much further apart it puts the six levels on each side of the gap, on average, than r²SCAN does.", "Tauc's line is fitted to the cells' mean r²SCAN spectrum of independent electrons, raised by HSE06's shift, where α is 100,000 to 400,000 cm⁻¹.", "The cells that have a spectrum have a mean density of 4.502 g/cm³.", "The index depends on the place and the shape of its cut. With a linear ramp from 0.2 eV below the cut to 0.2 eV above it, in place of the cap, it would be 3.159."]}, "run_times": ["melt and quench on a learned NEP in LAMMPS, and an anneal on PET-MAD-S 1.6, 6 runs (100 atoms): 1,116 to 1,508 s each on 4 vCPUs (AMD EPYC).", "r²SCAN+rVV10 relaxation in our DFT code, 6 runs (100 atoms): 86 to 229 s each on 8 vCPUs (AMD EPYC).", "r²SCAN optical spectrum and HSE06 levels in our DFT code, 6 runs (100 atoms): 118 to 193 s each on 16 vCPUs (AMD EPYC)."]}